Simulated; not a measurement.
{"formula": "BaTiP2S8", "space_group": "P-3", "property": "electric field gradients and quadrupole couplings", "method": {"name": "r²SCAN", "program": "dft", "known_error": "In our tests on 74 crystals, 83 quadrupole couplings of various elements lay typically 10% from the measured ones, and within 25% four times in five, though small ones can be far off."}, "notes": ["The gradients are for atoms at rest. Vzz is the tensor's principal value of largest size. A coupling is the size of eQVzz/h, for the isotope's tabulated quadrupole moment Q (Stone, IAEA, INDC(NDS)-0833, 2021). A site's number counts its element's sites in the structure's order."], "structure": {"cell": {"a": 5.967, "c": 8.64}, "sites": [["Ba", "1a", 0, 0, 0], ["Ti", "1b", 0, 0, 0.5], ["P", "2d", "1/3", "2/3", 0.2654], ["S", "2d", "1/3", "2/3", 0.0348], ["S", "6g", 0.0023, 0.3305, 0.3336]], "relaxed_in": "r²SCAN", "starting_structure": "a calculated one from the Alexandria database"}, "values": {"sites": {"Ba": {"Vzz_1e21_V_per_m2": 2.8, "asymmetry": 0.0, "isotope": "137Ba", "quadrupole_coupling_size_MHz": 16.0, "highest_NQR_line_MHz": 8.0}, "Ti": {"Vzz_1e21_V_per_m2": 0.26, "asymmetry": 0.0, "Vzz_axis": "along c", "isotope": "49Ti", "quadrupole_coupling_size_MHz": 1.55, "highest_NQR_line_MHz": 0.332}, "P": {"Vzz_1e21_V_per_m2": -2.55, "asymmetry": 0.0}, "S1": {"Vzz_1e21_V_per_m2": 18.5, "asymmetry": 0.0, "isotope": "33S", "quadrupole_coupling_size_MHz": 31.0, "highest_NQR_line_MHz": 15.5}, "S2": {"Vzz_1e21_V_per_m2": 17.3, "asymmetry": 0.1, "isotope": "33S", "quadrupole_coupling_size_MHz": 29.1, "highest_NQR_line_MHz": 14.6}}}, "ground_state": {"method": "r²SCAN", "program": "dft", "energy_above_hull_meV_per_atom": 80, "magnetic_order": "none"}, "notes_on_the_results": {"notes": ["The remaining notes are on the crystal's structure and ground state.", "At its size, the gap in r²SCAN is typically 20 to 40% too narrow, by our tests, and can be under half the real one."]}, "run_times": {"this_property": ["r²SCAN single point with electric field gradients (12 atoms, 192 k-points): 14 s on 4 vCPUs (AMD EPYC)."]}}